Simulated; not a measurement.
{"step": "CH3C(CH3)N* → CH3C(CH2)N* + H*", "face": "NiAl(110)", "about": "Part of a network of reactions for the thermal atomic layer deposition of NiAl on itself. The slab was cut from the crystal at rev-vdW-DF2's lattice (a = 2.881 Å), and is 6.2 Å thick, with its lowest 50% of atoms held and Al and Ni outermost. In rev-vdW-DF2 it had the lowest surface energy of 8 endings of 5 low-index faces that aren't polar, each in its smallest cell, at chemical potentials midway between those of the film's equilibria with its two neighbouring solids. In rev-vdW-DF2's tests of this slab with Cl, CO and an adatom, a finer k-mesh than the energies' moved an energy of adsorption by up to 0.02 eV (1.2%), a wider cell (where the site was the same) by 0.01 eV (1.1%), and more held layers by 0.04 eV (2.9%), where the percentages are of those energies' mean size.", "method": "Plane-wave PAW DFT in our DFT code. rev-vdW-DF2 made the structures and vibrations, from starts that learned potentials proposed, and r²SCAN+rVV10, optB88-vdW and RPBE are single points on those structures. optB88-vdW is close kin to rev-vdW-DF2, so their agreement shows little, and RPBE has no dispersion, so it binds large fragments too weakly. A star marks what is adsorbed. Each fragment is alone in its cell on a clean face, where a film that grows is crowded and rough. Energies are electronic, with no zero-point energy unless they say so. The slab is Al32Ni32, with its lowest 32 atoms held, in a cell of 0.94 nm² by 22.5 Å, with a dipole correction. Its k-mesh is 2×2 shifted for structures and 3×3 for energies, which are extrapolated from a Gaussian smearing of 0.2 eV. Each energy had a search for lower electronic states. rev-vdW-DF2's also tested for a magnet, and the other methods have spin only where it found one. Wavenumbers are with the slab held still, so by the reduced mass the stretch of a bond to one of its atoms is too low, by up to about half where that atom is much the lighter. Reactants and products are each at their lowest found, and apart, from runs that aren't among those timed here. Atoms count as bonded within 1.22 times the sum of their covalent radii plus 0.1 Å, and hollows of different stacking aren't told apart.", "search": "The learned potential PET-MAD began 18 scans and 40 guesses with the bonds half made, and refined the lowest, which it also tried at 24 other places. Another learned potential climbed from 32 copies of the lowest tops. DFT tried 2 of the lowest paths, and a lower one may exist. Moves between sites and conformers are taken to be faster than the step. One calculator jumped between all these structures, which is the likely cause of any warning on its trajectory's energy.", "known_errors": ["Against 15 barriers of small molecules on Ru, Rh, Ir and NiAl, derived from measurements (three are those of functionals that match molecular beams, one of them RPBE), the mean absolute error was 0.41 eV (46% of the mean size) in rev-vdW-DF2, 0.50 (55%) in r²SCAN+rVV10, 0.35 (39%) in optB88-vdW and 0.16 (18%) in RPBE. On average rev-vdW-DF2 put the 7 from the gas 0.56 eV (77%) too low, the 5 splittings on the surface 0.29 eV (31%) too low and the 3 recombinations 0.28 eV (22%) too high. In rev-vdW-DF2, 29 differences between them of over 0.2 eV (0.87 on average) were 58% off, and 86% had the right sign. So rev-vdW-DF2 missed our pass mark (0.2 eV and 25%, with differences under 50% off and 85% right in sign). RPBE met it. Trends between faces are barely tested. No measured case had a halogen, a precursor or a large ligand, or was on Mo or a silicide.", "A random 162 steps were searched again on PET-MAD alone, about three times as hard and from another seed. In rev-vdW-DF2 its top was over 0.1 eV lower (about 14% of a typical barrier) in 24, and that much higher in 11. Only 10 of the lower ones were converged saddles that lead to the products, and those were at most 0.5 eV lower.", "As a test of the program alone, VASP made r²SCAN+rVV10 single points on the same structures for 1099 steps of smaller fragments without spin. Its barriers differed from our DFT code's by a mean 0.004 eV (0.6% of their mean size), and by at most 0.03."], "outcome": "The top is a saddle that was converged on DFT's forces, with a negative curvature along its mode. DFT relaxations from its two sides gave the structures before and after it. Those could stop at 0.05 eV/Å, so either may be a shelf and no true minimum.", "top_above_the_reactants_eV": {"rev-vdW-DF2": 1.03, "r²SCAN+rVV10": 1.12, "optB88-vdW": 1.03, "RPBE": 1.04, "range": "0.09 eV, 9% of their mean size (0.09 eV without RPBE)"}, "reaction_energy_eV": {"rev-vdW-DF2": 0.33, "r²SCAN+rVV10": 0.25, "optB88-vdW": 0.39, "RPBE": 0.52, "range": "0.27 eV, 72% of their mean size (0.14 eV without RPBE)", "signs": "agree"}, "rates": {"about": "By transition-state theory, at kT/h over the highest in free energy of the top and the two sides, with no tunnelling, diffusion or count of equivalent paths. Where two fragments meet, a constant is per site, and is to be multiplied by both coverages. The adsorbate's atoms vibrate harmonically on a rigid slab, with imaginary modes and those under 50 cm⁻¹ raised to that, which understates the entropy of what is loosely bound.", "°C": [200, 300, 400], "forward": {"rev-vdW-DF2_zero_point_change_to_the_top_eV": -0.19, "rev-vdW-DF2_prefactor_over_the_top_at_300_°C_per_s": "1.2e+13", "log10_rate_constant_per_s": {"rev-vdW-DF2": [4.1, 5.7, 6.9], "r²SCAN+rVV10": [3.1, 4.9, 6.2], "optB88-vdW": [4.0, 5.6, 6.8], "RPBE": [3.9, 5.6, 6.7], "range": [1.0, 0.8, 0.7], "range_without_RPBE": [1.0, 0.8, 0.7]}}, "backward": {"rev-vdW-DF2_zero_point_change_to_the_top_eV": -0.05, "rev-vdW-DF2_prefactor_over_the_top_at_300_°C_per_s": "5.4e+13", "log10_rate_constant_per_s": {"rev-vdW-DF2": [6.7, 8.0, 8.9], "r²SCAN+rVV10": [4.9, 6.5, 7.7], "optB88-vdW": [7.3, 8.5, 9.3], "RPBE": [8.6, 9.6, 10.2], "range": [3.7, 3.1, 2.5], "range_without_RPBE": [2.4, 2.0, 1.6]}}}, "in_rev-vdW-DF2": {"apart": {"CH3C(CH3)N*": "C to 1 Ni; N to 2 Al and 1 Ni", "CH3C(CH2)N*": "C to 1 Al; C to 1 Ni; N to 1 Al and 2 Ni", "H*": "H to 1 Al and 2 Ni"}, "along_the_path": {"before": {"eV_against_the_top_on_the_structures_mesh": -1.03, "parting_C1–H2_Å": 1.1, "bonded": "C to 1 Ni; N to 2 Al and 1 Ni"}, "top": {"eV_against_the_top_on_the_structures_mesh": 0.0, "parting_C1–H2_Å": 1.75, "bonded": "H to 1 Ni; N to 2 Al and 1 Ni"}, "after": {"eV_against_the_top_on_the_structures_mesh": -0.46, "parting_C1–H2_Å": 3.03, "bonded": "H to 1 Ni; N to 2 Al and 1 Ni"}}, "at_the_top": {"bonds_to_the_slab_Å": {"H2–Ni(s)": [1.63], "N10–Al(s)": [1.93, 1.93], "N10–Ni(s)": [2.07]}, "own_bonds_Å": {"C1–C5": 1.39, "C5–C6": 1.5, "C5–N10": 1.37}, "bader_charge_e": -1.34, "bader_charges_e": {"C1": -0.09, "C5": 0.45, "C6": 0.01, "N10": -1.71}, "work_function_eV": {"clean": 4.89, "with_it": 4.32}, "d_band_centre_of_the_bonded_atoms_when_clean_eV": -1.53, "largest_move_of_a_slab_atom_Å": 0.14, "wavenumbers_cm-1": "611i 48 70 120 189 257 284 352 455 498 597 644 713 811 870 968 998 1030 1061 1293 1339 1363 1420 1424 1479 2922 2976 3011 3021 3110", "structure_Å": "C1 0.00 0.00 2.83; H2 1.01 0.21 1.41; H3 0.61 -0.07 3.73; H4 -0.35 1.01 2.58; C5 -0.71 -1.11 2.38; C6 -0.74 -2.39 3.17; H7 0.20 -2.54 3.72; H8 -1.55 -2.36 3.91; H9 -0.90 -3.26 2.51; N10 -1.34 -1.04 1.16; Ni(s) 1.52 0.44 -0.12; Al(s) -2.69 -1.90 0.10; Al(s) -1.03 0.46 0.00; Ni(s) -0.11 -2.02 -0.19"}}, "run_times": ["a search for a fragment's poses with the learned potential PET-MAD (74 atoms): 440 s on 16 vCPUs (AMD EPYC).", "a search for a step's saddles with the learned potential PET-MAD (74 atoms): 1,682 s on 16 vCPUs (AMD EPYC).", "rev-vdW-DF2 search for a saddle and its ends in our DFT code, with the learned potential PET-MAD choosing the steps (74 atoms): 448 s on 16 vCPUs (AMD EPYC).", "rev-vdW-DF2 relaxation of a slab in our DFT code (64 atoms): 23 s on 16 vCPUs (AMD EPYC).", "rev-vdW-DF2 single point on a slab in our DFT code, with a search for lower electronic states, 3 runs (64 to 74 atoms): 11 to 218 s each on 16 vCPUs (AMD EPYC).", "r²SCAN+rVV10 single point on a slab in our DFT code, with a search for lower electronic states, 2 runs (64 to 74 atoms): 71 to 118 s each on 16 vCPUs (AMD EPYC).", "optB88-vdW single point on a slab in our DFT code, with a search for lower electronic states, 2 runs (64 to 74 atoms): 18 to 33 s each on 16 vCPUs (AMD EPYC).", "RPBE single point on a slab in our DFT code, with a search for lower electronic states, 2 runs (64 to 74 atoms): 17 to 26 s each on 16 vCPUs (AMD EPYC).", "searches for saddles and their ends with a learned potential, and not DFT (74 atoms): 14 s on one shared H100.", "rev-vdW-DF2 force constants of an adsorbate by finite differences in our DFT code, 2 runs (74 atoms): 285 to 387 s each on 16 vCPUs (AMD EPYC)."]}